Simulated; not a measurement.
{"material": "amorphous Al₀.₇Sc₀.₃O₁.₂₉N₀.₁₄ on Ga₂AsP", "family": "amorphous insulators on silicon, germanium and other cubic channels", "design": {"channel": "Ga2AsP", "host": "Al", "guest": "Sc", "share": 0.3, "nitrogen": 0.1}, "what": "one periodic stack of amorphous Al₀.₇Sc₀.₃O₁.₂₉N₀.₁₄ and Ga₂AsP(001), with two interfaces", "formula": "Al42Ga48Sc18As20N10O87P20", "method": "A stack is periodic, with two abrupt interfaces on Ga₂AsP(001), and has no native oxide, interlayer, hydrogen or fixed charge. Both of the channel's faces end in Ga. The insulator has just enough extra anions to take the electrons of the faces' cut bonds. The channel is an unstrained, ordered cell of eight atoms, and not a random alloy. The insulator was melted and quenched between the faces by the learned potential PET-MAD, with every mass set to 25 u, under restraints that keep the channel whole, its back bonds free of anions, the anions apart and the film unpolarised. Then r²SCAN relaxed it for up to about eight steps at one k-point, with the channel's inner planes held, and lined up the two sides by the potentials at their atoms. The insulator's edges are medians over 6 cells of the glass alone, which PET-MAD quenched and r²SCAN relaxed. They are from PBE0 with 1/ε∞ of exact exchange, in one snapshot of PET-MAD's zero-point and 300 K vibrations. The channel's edges are HSE06's at r²SCAN's lattice, with the valence edge raised as spin–orbit coupling raises r²SCAN's. The code is our DFT code, but for the channel's lattice and spin–orbit shift and the glass's ε∞, which are VASP's.", "check_against_measurements": {"summary": "This method failed its check, against internal photoemission from one group on 12 channels and photoemission from seven groups on silicon. Between channels, a change in the insulator's conduction edge over the channel's valence edge was 0.68 eV off (root mean square), where 0.5 was allowed and predicting no change gives 0.70. A change of insulator was 0.69 eV off for electrons, against 0.64, and 0.87 for holes, against 0.92. Without silica, both were about twice as far off as predicting no change. Against internal photoemission, the conduction edges of insulators other than silica lay 0.5 eV too low on silicon, on average, and 0.5 eV too high on germanium. Barriers for holes were 0.7 eV too high on average, and Al₂O₃'s and HfO₂'s on silicon 0.9 to 2.3 eV too high. Nine of the alloy channels weren't compared, SiGe among them. The channel's gap, which the barrier for electrons subtracts, is unchecked, as are the density, the permittivity and the bonds.", "properties": {}}, "caveats": ["The potential feels no long-range field, and it sets where the ions near the interface end up, and so the interface's dipole. Melting eight pairs again in r²SCAN moved their mean barriers by up to 0.7 eV, and the standard errors leave that out.", "A stack has a gap if r²SCAN gives it over 0.3 eV at its one k-point. The others are averaged in, and the mean is unsound if they are the majority.", "By our own rule, a cell is partly crystallised if its cations' strongest Bragg peak is over half a perfect crystal's. Glassy ones have 0.15 to 0.4 of it, and some lie between.", "The hybrid's gaps of these glasses can miss those of real films by about 2 eV either way. Silica's is 9.9 eV against a measured 8.9 (Afanas'ev and Stesmans, 2000)."], "this_stack": {"electron_barrier_ev": 1.653, "hole_barrier_ev": 2.503, "r2scan_gap_at_one_k_point_ev": 1.943}, "mean_of_all_stacks": {"electron_barrier_ev": 1.739, "hole_barrier_ev": 2.416, "percent_with_a_gap": 100.0}, "partly_crystallised": false, "strongest_bragg_peak_of_the_cations": 0.167, "mean_atom_of_the_channel_faces": {"bonds_to_insulator_anions": 1.938, "bonds_to_insulator_cations": 0.312, "bonds_along_the_face": 0.0, "share_with_under_four_bonds": 0.125}, "largest_force_left_ev_angstrom": 0.057, "quench_ps": 13.8, "structure_from_learned_potential": {"lattice_angstrom": [[11.115, 0.0, 0.0], [0.0, 11.115, 0.0], [0.0, 0.0, 31.736]], "sites_fractional": [["Ga", 0.9854, 0.9791, 0.4367], ["Ga", 0.2611, 0.2726, 0.4262], ["Ga", 0.9835, 0.5168, 0.4516], ["Ga", 0.2298, 0.7241, 0.4403], ["Ga", 0.5558, 0.041, 0.442], ["Ga", 0.7657, 0.2536, 0.4294], ["Ga", 0.5037, 0.4728, 0.4362], ["Ga", 0.7509, 0.781, 0.4426], ["P", 0.1153, 0.3915, 0.3954], ["As", 0.3858, 0.119, 0.3964], ["P", 0.1277, 0.8682, 0.3969], ["As", 0.3836, 0.6242, 0.3974], ["P", 0.6314, 0.3716, 0.3901], ["As", 0.8875, 0.119, 0.3898], ["P", 0.6299, 0.8889, 0.3948], ["As", 0.8653, 0.631, 0.4003], ["Ga", 0.0123, 0.2571, 0.3502], ["Ga", 0.2481, 0.9976, 0.352], ["Ga", 0.0015, 0.7466, 0.3524], ["Ga", 0.2475, 0.5033, 0.3515], ["Ga", 0.5041, 0.2471, 0.3494], ["Ga", 0.7488, 0.002, 0.3484], ["Ga", 0.5058, 0.7546, 0.3522], ["Ga", 0.7489, 0.5053, 0.3507], ["P", 0.125, 0.125, 0.3065], ["As", 0.375, 0.375, 0.3065], ["P", 0.125, 0.625, 0.3065], ["As", 0.375, 0.875, 0.3065], ["P", 0.625, 0.125, 0.3065], ["As", 0.875, 0.375, 0.3065], ["P", 0.625, 0.625, 0.3065], ["As", 0.875, 0.875, 0.3065], ["Ga", 0.0044, 0.0, 0.2627], ["Ga", 0.2456, 0.25, 0.2627], ["Ga", 0.0044, 0.5, 0.2627], ["Ga", 0.2456, 0.75, 0.2627], ["Ga", 0.5044, 0.0, 0.2627], ["Ga", 0.7456, 0.25, 0.2627], ["Ga", 0.5044, 0.5, 0.2627], ["Ga", 0.7456, 0.75, 0.2627], ["P", 0.125, 0.375, 0.2189], ["As", 0.375, 0.125, 0.2189], ["P", 0.125, 0.875, 0.2189], ["As", 0.375, 0.625, 0.2189], ["P", 0.625, 0.375, 0.2189], ["As", 0.875, 0.125, 0.2189], ["P", 0.625, 0.875, 0.2189], ["As", 0.875, 0.625, 0.2189], ["Ga", 0.0044, 0.25, 0.1751], ["Ga", 0.2456, 0.0, 0.1751], ["Ga", 0.0044, 0.75, 0.1751], ["Ga", 0.2456, 0.5, 0.1751], ["Ga", 0.5044, 0.25, 0.1751], ["Ga", 0.7456, 0.0, 0.1751], ["Ga", 0.5044, 0.75, 0.1751], ["Ga", 0.7456, 0.5, 0.1751], ["P", 0.125, 0.125, 0.1313], ["As", 0.375, 0.375, 0.1313], ["P", 0.125, 0.625, 0.1313], ["As", 0.375, 0.875, 0.1313], ["P", 0.625, 0.125, 0.1313], ["As", 0.875, 0.375, 0.1313], ["P", 0.625, 0.625, 0.1313], ["As", 0.875, 0.875, 0.1313], ["Ga", 0.0031, 0.0059, 0.0881], ["Ga", 0.2423, 0.2535, 0.0862], ["Ga", 0.0074, 0.5011, 0.0876], ["Ga", 0.2448, 0.7498, 0.0861], ["Ga", 0.5014, 0.003, 0.0894], ["Ga", 0.7537, 0.2444, 0.0871], ["Ga", 0.5027, 0.502, 0.0872], ["Ga", 0.7439, 0.75, 0.0871], ["P", 0.1169, 0.3731, 0.0389], ["As", 0.3832, 0.1353, 0.0433], ["P", 0.1282, 0.8909, 0.0452], ["As", 0.3842, 0.6329, 0.0405], ["P", 0.6322, 0.3759, 0.0458], ["As", 0.8841, 0.1257, 0.0389], ["P", 0.6101, 0.8732, 0.0462], ["As", 0.8919, 0.637, 0.044], ["Ga", 0.9768, 0.2744, 0.9876], ["Ga", 0.2734, 0.9959, 0.0006], ["Ga", 0.9858, 0.805, 0.9996], ["Ga", 0.2475, 0.5052, 0.0043], ["Ga", 0.5614, 0.2109, 0.0074], ["Ga", 0.7341, 0.9953, 0.0051], ["Ga", 0.4644, 0.7995, 0.9927], ["Ga", 0.7694, 0.4928, 0.0071], ["Sc", 0.5825, 0.7257, 0.8002], ["O", 0.5479, 0.5207, 0.6851], ["O", 0.0468, 0.5849, 0.5719], ["Al", 0.0096, 0.7546, 0.5974], ["O", 0.2784, 0.5091, 0.5323], ["O", 0.3861, 0.9251, 0.561], ["O", 0.6056, 0.6861, 0.6357], ["Al", 0.849, 0.0689, 0.7012], ["Sc", 0.2588, 0.7085, 0.7382], ["O", 0.7654, 0.7741, 0.905], ["N", 0.6064, 0.1673, 0.673], ["Sc", 0.3281, 0.3397, 0.5106], ["O", 0.3249, 0.4688, 0.7875], ["Sc", 0.1056, 0.9207, 0.6642], ["O", 0.7675, 0.3792, 0.6524], ["Al", 0.6774, 0.8465, 0.7236], ["O", 0.1862, 0.4854, 0.6436], ["Sc", 0.3495, 0.8353, 0.8373], ["Al", 0.6485, 0.1976, 0.7295], ["O", 0.4831, 0.2785, 0.5341], ["Al", 0.075, 0.9485, 0.7568], ["Al", 0.607, 0.8271, 0.8968], ["O", 0.459, 0.9625, 0.8104], ["Al", 0.2306, 0.6416, 0.6405], ["Al", 0.2287, 0.1591, 0.602], ["Sc", 0.46, 0.8297, 0.5122], ["O", 0.5856, 0.0918, 0.7609], ["Sc", 0.0206, 0.4053, 0.8575], ["O", 0.3318, 0.0033, 0.875], ["O", 0.0989, 0.2529, 0.6138], ["O", 0.872, 0.8802, 0.4657], ["N", 0.88, 0.4957, 0.8843], ["O", 0.9696, 0.9748, 0.714], ["Al", 0.4825, 0.0452, 0.8597], ["O", 0.9182, 0.5024, 0.5087], ["O", 0.8408, 0.0028, 0.5488], ["Sc", 0.1348, 0.4119, 0.5841], ["O", 0.8232, 0.8563, 0.9796], ["Al", 0.7296, 0.7312, 0.9587], ["O", 0.5827, 0.7906, 0.9509], ["O", 0.6547, 0.3358, 0.9154], ["Al", 0.0926, 0.8086, 0.8318], ["Al", 0.2258, 0.934, 0.5698], ["O", 0.2081, 0.0762, 0.9536], ["O", 0.1956, 0.4922, 0.8635], ["O", 0.6373, 0.5928, 0.7632], ["O", 0.3412, 0.6726, 0.6811], ["Al", 0.9321, 0.8995, 0.5186], ["Al", 0.8509, 0.3539, 0.6988], ["O", 0.7768, 0.2609, 0.5296], ["Sc", 0.6868, 0.0893, 0.5271], ["Sc", 0.922, 0.9015, 0.9067], ["Al", 0.6457, 0.0075, 0.6489], ["O", 0.9812, 0.9085, 0.6165], ["Al", 0.2671, 0.575, 0.8213], ["O", 0.6693, 0.1526, 0.4627], ["O", 0.0141, 0.425, 0.7929], ["O", 0.441, 0.4711, 0.8815], ["Al", 0.8374, 0.6494, 0.8733], ["O", 0.2516, 0.3176, 0.7183], ["O", 0.8516, 0.3737, 0.9725], ["Al", 0.4462, 0.3018, 0.59], ["Sc", 0.685, 0.1425, 0.9119], ["N", 0.3338, 0.8698, 0.9682], ["Sc", 0.2149, 0.0861, 0.8297], ["O", 0.1964, 0.9166, 0.8041], ["Al", 0.1082, 0.1527, 0.5126], ["N", 0.8167, 0.2125, 0.7327], ["Sc", 0.6414, 0.3733, 0.5357], ["Al", 0.7756, 0.4439, 0.926], ["Al", 0.9038, 0.3407, 0.5096], ["O", 0.9492, 0.7613, 0.8573], ["O", 0.8888, 0.3389, 0.4547], ["O", 0.1736, 0.8585, 0.7238], ["O", 0.9505, 0.2346, 0.8392], ["O", 0.3361, 0.3052, 0.923], ["O", 0.0287, 0.0235, 0.4924], ["O", 0.2997, 0.7746, 0.4907], ["O", 0.218, 0.2182, 0.48], ["O", 0.1184, 0.8278, 0.5544], ["O", 0.0446, 0.8388, 0.9464], ["Al", 0.4481, 0.1125, 0.6703], ["O", 0.1109, 0.7425, 0.6431], ["Al", 0.2082, 0.1634, 0.7209], ["O", 0.5827, 0.4902, 0.4875], ["N", 0.3904, 0.1652, 0.6192], ["O", 0.1359, 0.6621, 0.8012], ["O", 0.0607, 0.9928, 0.8769], ["O", 0.0369, 0.2862, 0.5314], ["O", 0.2084, 0.7813, 0.8717], ["Al", 0.5, 0.3332, 0.8958], ["O", 0.1577, 0.207, 0.8714], ["O", 0.113, 0.1181, 0.7663], ["O", 0.7254, 0.8313, 0.7751], ["Al", 0.2086, 0.2092, 0.9246], ["N", 0.7175, 0.5386, 0.5594], ["O", 0.5335, 0.7817, 0.7218], ["O", 0.6083, 0.9816, 0.8867], ["O", 0.6157, 0.3138, 0.5985], ["O", 0.4627, 0.4676, 0.5955], ["O", 0.7424, 0.899, 0.6246], ["O", 0.9087, 0.6542, 0.7686], ["O", 0.9805, 0.8761, 0.7939], ["Sc", 0.3821, 0.33, 0.7638], ["O", 0.7196, 0.9764, 0.6991], ["Al", 0.0411, 0.5669, 0.7702], ["O", 0.0461, 0.2463, 0.9345], ["O", 0.6496, 0.7422, 0.4861], ["Sc", 0.1687, 0.6637, 0.529], ["Al", 0.7819, 0.6248, 0.7383], ["Al", 0.3898, 0.578, 0.5662], ["Al", 0.8779, 0.602, 0.5561], ["Al", 0.1468, 0.4264, 0.6944], ["N", 0.0108, 0.3332, 0.6975], ["O", 0.3654, 0.6968, 0.7962], ["Al", 0.2993, 0.4601, 0.9051], ["O", 0.524, 0.1911, 0.8732], ["O", 0.3606, 0.0974, 0.7183], ["O", 0.7829, 0.4721, 0.7258], ["N", 0.724, 0.5726, 0.9587], ["O", 0.5519, 0.9818, 0.4968], ["Al", 0.6189, 0.4685, 0.7297], ["O", 0.1903, 0.0834, 0.5527], ["Al", 0.8587, 0.9961, 0.6049], ["O", 0.7675, 0.7312, 0.6971], ["O", 0.1124, 0.6265, 0.4679], ["O", 0.1264, 0.1129, 0.6784], ["Sc", 0.213, 0.9058, 0.9205], ["Al", 0.8563, 0.7782, 0.8025], ["O", 0.8595, 0.0799, 0.9067], ["O", 0.9112, 0.7566, 0.5415], ["O", 0.1369, 0.5618, 0.7259], ["O", 0.2793, 0.3086, 0.5729], ["O", 0.2244, 0.9878, 0.6217], ["Al", 0.5043, 0.6762, 0.6802], ["O", 0.494, 0.6721, 0.5415], ["O", 0.2393, 0.5242, 0.9498], ["Al", 0.4391, 0.0651, 0.7687], ["O", 0.5131, 0.7666, 0.8592], ["Al", 0.7102, 0.2398, 0.6353], ["O", 0.2874, 0.6712, 0.5903], ["Al", 0.014, 0.2103, 0.6567], ["Al", 0.9973, 0.1459, 0.8847], ["Sc", 0.9671, 0.2523, 0.7741], ["O", 0.7441, 0.6876, 0.8311], ["Al", 0.4598, 0.0221, 0.5968], ["O", 0.4914, 0.9647, 0.6492], ["Al", 0.6283, 0.6173, 0.5184], ["O", 0.3759, 0.3764, 0.4511], ["Sc", 0.6357, 0.4985, 0.6216], ["N", 0.6451, 0.1095, 0.9732], ["O", 0.8692, 0.6725, 0.6134], ["Al", 0.7534, 0.7464, 0.6397], ["N", 0.8575, 0.132, 0.6427], ["O", 0.5629, 0.3316, 0.7458], ["O", 0.6141, 0.0622, 0.5865], ["O", 0.3475, 0.174, 0.7963]]}, "structure_after_r2scan": {"lattice_angstrom": [[11.115, 0.0, 0.0], [0.0, 11.115, 0.0], [0.0, 0.0, 31.736]], "sites_fractional": [["Ga", 0.9784, 0.974, 0.4363], ["Ga", 0.2542, 0.2674, 0.426], ["Ga", 0.9772, 0.5101, 0.4507], ["Ga", 0.223, 0.719, 0.44], ["Ga", 0.5489, 0.036, 0.441], ["Ga", 0.7604, 0.2496, 0.4297], ["Ga", 0.4954, 0.4679, 0.4362], ["Ga", 0.7416, 0.7752, 0.4409], ["P", 0.1119, 0.3895, 0.395], ["As", 0.3811, 0.1167, 0.3959], ["P", 0.1233, 0.8657, 0.3969], ["As", 0.3792, 0.6216, 0.3974], ["P", 0.6276, 0.3697, 0.3904], ["As", 0.8842, 0.1169, 0.3898], ["P", 0.624, 0.8861, 0.3936], ["As", 0.8612, 0.6278, 0.3998], ["Ga", 0.01, 0.2546, 0.3502], ["Ga", 0.2448, 0.9951, 0.3519], ["Ga", 0.9987, 0.7441, 0.3524], ["Ga", 0.2452, 0.5008, 0.3515], ["Ga", 0.5018, 0.2448, 0.3495], ["Ga", 0.7461, 0.9996, 0.3485], ["Ga", 0.5028, 0.7513, 0.3519], ["Ga", 0.746, 0.5027, 0.3507], ["P", 0.125, 0.125, 0.3065], ["As", 0.375, 0.375, 0.3065], ["P", 0.125, 0.625, 0.3065], ["As", 0.375, 0.875, 0.3065], ["P", 0.625, 0.125, 0.3065], ["As", 0.875, 0.375, 0.3065], ["P", 0.625, 0.625, 0.3065], ["As", 0.875, 0.875, 0.3065], ["Ga", 0.0044, 0.0, 0.2627], ["Ga", 0.2456, 0.25, 0.2627], ["Ga", 0.0044, 0.5, 0.2627], ["Ga", 0.2456, 0.75, 0.2627], ["Ga", 0.5044, 0.0, 0.2627], ["Ga", 0.7456, 0.25, 0.2627], ["Ga", 0.5044, 0.5, 0.2627], ["Ga", 0.7456, 0.75, 0.2627], ["P", 0.125, 0.375, 0.2189], ["As", 0.375, 0.125, 0.2189], ["P", 0.125, 0.875, 0.2189], ["As", 0.375, 0.625, 0.2189], ["P", 0.625, 0.375, 0.2189], ["As", 0.875, 0.125, 0.2189], ["P", 0.625, 0.875, 0.2189], ["As", 0.875, 0.625, 0.2189], ["Ga", 0.0044, 0.25, 0.1751], ["Ga", 0.2456, 0.0, 0.1751], ["Ga", 0.0044, 0.75, 0.1751], ["Ga", 0.2456, 0.5, 0.1751], ["Ga", 0.5044, 0.25, 0.1751], ["Ga", 0.7456, 0.0, 0.1751], ["Ga", 0.5044, 0.75, 0.1751], ["Ga", 0.7456, 0.5, 0.1751], ["P", 0.125, 0.125, 0.1313], ["As", 0.375, 0.375, 0.1313], ["P", 0.125, 0.625, 0.1313], ["As", 0.375, 0.875, 0.1313], ["P", 0.625, 0.125, 0.1313], ["As", 0.875, 0.375, 0.1313], ["P", 0.625, 0.625, 0.1313], ["As", 0.875, 0.875, 0.1313], ["Ga", 0.0026, 0.0061, 0.0881], ["Ga", 0.2423, 0.2521, 0.086], ["Ga", 0.0076, 0.5003, 0.0873], ["Ga", 0.2432, 0.7499, 0.0861], ["Ga", 0.5005, 0.0038, 0.0891], ["Ga", 0.7515, 0.2445, 0.087], ["Ga", 0.5025, 0.5014, 0.0872], ["Ga", 0.7428, 0.7499, 0.0872], ["P", 0.1126, 0.3683, 0.0385], ["As", 0.3797, 0.1324, 0.042], ["P", 0.1241, 0.8883, 0.045], ["As", 0.38, 0.6297, 0.0402], ["P", 0.6298, 0.3749, 0.0453], ["As", 0.8788, 0.122, 0.0388], ["P", 0.6059, 0.8694, 0.0463], ["As", 0.8892, 0.6353, 0.0437], ["Ga", 0.9677, 0.2698, 0.9873], ["Ga", 0.2661, 0.9923, 0.9998], ["Ga", 0.9785, 0.8029, 0.9994], ["Ga", 0.2414, 0.5019, 0.004], ["Ga", 0.5579, 0.2104, 0.0065], ["Ga", 0.7277, 0.9919, 0.0049], ["Ga", 0.4559, 0.7948, 0.9929], ["Ga", 0.7666, 0.4917, 0.0063], ["Sc", 0.5745, 0.7136, 0.8019], ["O", 0.5373, 0.5111, 0.684], ["O", 0.0389, 0.574, 0.5707], ["Al", 0.0045, 0.7497, 0.5962], ["O", 0.2751, 0.5004, 0.5301], ["O", 0.3782, 0.9169, 0.5612], ["O", 0.5974, 0.6758, 0.6348], ["Al", 0.839, 0.0591, 0.7013], ["Sc", 0.2485, 0.6983, 0.7382], ["O", 0.7546, 0.7711, 0.9045], ["N", 0.5966, 0.1585, 0.6732], ["Sc", 0.3229, 0.3282, 0.5103], ["O", 0.3095, 0.4614, 0.7859], ["Sc", 0.0957, 0.9117, 0.664], ["O", 0.7599, 0.3705, 0.6518], ["Al", 0.6667, 0.8351, 0.7231], ["O", 0.1761, 0.4748, 0.644], ["Sc", 0.3392, 0.8265, 0.8378], ["Al", 0.6371, 0.1891, 0.7299], ["O", 0.4788, 0.2634, 0.5333], ["Al", 0.0635, 0.9372, 0.7567], ["Al", 0.5961, 0.8229, 0.8973], ["O", 0.4468, 0.9544, 0.8104], ["Al", 0.2204, 0.6308, 0.6406], ["Al", 0.2206, 0.1501, 0.602], ["Sc", 0.4523, 0.8232, 0.5119], ["O", 0.5733, 0.0844, 0.7612], ["Sc", 0.0083, 0.3972, 0.8573], ["O", 0.3195, 0.9947, 0.8746], ["O", 0.0904, 0.2431, 0.6135], ["O", 0.8601, 0.8775, 0.4634], ["N", 0.8685, 0.4859, 0.8837], ["O", 0.9589, 0.9646, 0.7139], ["Al", 0.4691, 0.0393, 0.8597], ["O", 0.9085, 0.4992, 0.5073], ["O", 0.8238, 0.9971, 0.5483], ["Sc", 0.1273, 0.4026, 0.5842], ["O", 0.8161, 0.8528, 0.979], ["Al", 0.7215, 0.7288, 0.9587], ["O", 0.5742, 0.7867, 0.9512], ["O", 0.6408, 0.33, 0.9159], ["Al", 0.0816, 0.7978, 0.8317], ["Al", 0.2187, 0.926, 0.5702], ["O", 0.1985, 0.0711, 0.953], ["O", 0.1842, 0.4849, 0.8632], ["O", 0.6235, 0.5832, 0.7627], ["O", 0.3306, 0.6619, 0.6812], ["Al", 0.9116, 0.8971, 0.5167], ["Al", 0.8405, 0.3456, 0.6989], ["O", 0.7677, 0.2576, 0.5269], ["Sc", 0.6698, 0.0872, 0.527], ["Sc", 0.9112, 0.8956, 0.9062], ["Al", 0.6361, 0.9987, 0.6497], ["O", 0.9734, 0.9033, 0.6147], ["Al", 0.2556, 0.566, 0.821], ["O", 0.6619, 0.1466, 0.4613], ["O", 0.0038, 0.4154, 0.7924], ["O", 0.4293, 0.4647, 0.8803], ["Al", 0.8256, 0.6409, 0.8745], ["O", 0.2399, 0.3071, 0.7185], ["O", 0.8425, 0.3683, 0.972], ["Al", 0.4409, 0.2892, 0.5892], ["Sc", 0.6735, 0.1371, 0.9113], ["N", 0.3259, 0.8645, 0.9677], ["Sc", 0.2, 0.0748, 0.8299], ["O", 0.1846, 0.9057, 0.8039], ["Al", 0.0994, 0.1454, 0.5126], ["N", 0.8059, 0.2034, 0.7325], ["Sc", 0.6326, 0.3685, 0.5355], ["Al", 0.7645, 0.4363, 0.9258], ["Al", 0.8966, 0.3373, 0.5088], ["O", 0.9391, 0.7508, 0.8575], ["O", 0.887, 0.3356, 0.4534], ["O", 0.163, 0.8484, 0.7236], ["O", 0.9392, 0.2262, 0.8388], ["O", 0.3246, 0.3006, 0.9229], ["O", 0.0166, 0.0168, 0.4927], ["O", 0.2934, 0.7682, 0.4902], ["O", 0.2092, 0.2098, 0.4793], ["O", 0.1206, 0.8118, 0.5567], ["O", 0.0357, 0.8365, 0.946], ["Al", 0.4379, 0.1038, 0.6706], ["O", 0.1023, 0.7337, 0.6426], ["Al", 0.1967, 0.1529, 0.7212], ["O", 0.5745, 0.4841, 0.4875], ["N", 0.3821, 0.1566, 0.619], ["O", 0.1243, 0.6525, 0.801], ["O", 0.0496, 0.9868, 0.8758], ["O", 0.0288, 0.2805, 0.5309], ["O", 0.1967, 0.7737, 0.8718], ["Al", 0.4867, 0.3271, 0.8958], ["O", 0.1469, 0.1996, 0.871], ["O", 0.101, 0.1074, 0.7662], ["O", 0.7148, 0.8172, 0.7745], ["Al", 0.197, 0.2041, 0.9242], ["N", 0.7109, 0.5325, 0.5592], ["O", 0.5231, 0.7732, 0.7199], ["O", 0.5947, 0.9767, 0.8867], ["O", 0.6105, 0.3022, 0.5979], ["O", 0.4602, 0.4552, 0.5923], ["O", 0.7325, 0.8904, 0.6248], ["O", 0.8968, 0.6432, 0.7684], ["O", 0.9688, 0.8653, 0.7938], ["Sc", 0.3698, 0.3204, 0.7643], ["O", 0.7096, 0.9666, 0.6997], ["Al", 0.0298, 0.5575, 0.7699], ["O", 0.0349, 0.2407, 0.9338], ["O", 0.6427, 0.7355, 0.485], ["Sc", 0.163, 0.6529, 0.5285], ["Al", 0.7694, 0.6152, 0.7384], ["Al", 0.3845, 0.5676, 0.5649], ["Al", 0.8713, 0.5974, 0.5552], ["Al", 0.136, 0.4166, 0.6947], ["N", 1.0, 0.3237, 0.697], ["O", 0.3537, 0.6876, 0.7966], ["Al", 0.2885, 0.4554, 0.9048], ["O", 0.5105, 0.1859, 0.8726], ["O", 0.3489, 0.0866, 0.7183], ["O", 0.7697, 0.4627, 0.7255], ["N", 0.7198, 0.5699, 0.9574], ["O", 0.5425, 0.9766, 0.4958], ["Al", 0.6058, 0.4595, 0.7292], ["O", 0.1818, 0.0749, 0.5525], ["Al", 0.8474, 0.9878, 0.6043], ["O", 0.7573, 0.7203, 0.6965], ["O", 0.1062, 0.6203, 0.4667], ["O", 0.1149, 0.1034, 0.6785], ["Sc", 0.2026, 0.8985, 0.9208], ["Al", 0.846, 0.7665, 0.8028], ["O", 0.848, 0.073, 0.9056], ["O", 0.9078, 0.7529, 0.5396], ["O", 0.1252, 0.553, 0.7255], ["O", 0.2723, 0.2998, 0.5723], ["O", 0.2157, 0.9808, 0.6219], ["Al", 0.4939, 0.6666, 0.6791], ["O", 0.4866, 0.6652, 0.5408], ["O", 0.2331, 0.5229, 0.9496], ["Al", 0.4272, 0.0565, 0.7689], ["O", 0.5031, 0.7598, 0.8598], ["Al", 0.7022, 0.2299, 0.6358], ["O", 0.2818, 0.6536, 0.5911], ["Al", 0.0041, 0.2008, 0.6563], ["Al", 0.9862, 0.1391, 0.8845], ["Sc", 0.9555, 0.2429, 0.7741], ["O", 0.7338, 0.6761, 0.8316], ["Al", 0.4513, 0.0123, 0.5972], ["O", 0.4823, 0.956, 0.6495], ["Al", 0.6216, 0.6119, 0.518], ["O", 0.3705, 0.3683, 0.4508], ["Sc", 0.6286, 0.4884, 0.6213], ["N", 0.6407, 0.1063, 0.9728], ["O", 0.8626, 0.669, 0.6117], ["Al", 0.745, 0.7371, 0.639], ["N", 0.847, 0.1224, 0.6426], ["O", 0.5497, 0.3229, 0.7454], ["O", 0.6041, 0.053, 0.5864], ["O", 0.3335, 0.164, 0.7961]]}, "definitions": "The barrier for holes is the channel's valence edge less the insulator's, and that for electrons is the insulator's conduction edge less the channel's. By our own rule, the glass's valence edge passes over one filled level for every 20 anions, which in oxides usually puts it 0.2 to 0.7 eV under the highest, and with nitrogen can put it further. Its conduction edge passes over up to as many empty levels that are spread over fewer than ten atoms.", "run_times": ["r²SCAN and HSE06 on the channel's crystal in our DFT code (8 atoms): 49 s on 16 vCPUs (AMD EPYC).", "melt, quench and vibrations of the glass with PET-MAD, 6 runs (119 atoms): 2,479 to 2,746 s each on 4 vCPUs (AMD EPYC).", "r²SCAN relaxation of the glass in our DFT code, 6 runs (119 atoms): 122 to 340 s each on 16 vCPUs (AMD EPYC, Intel Xeon).", "levels of the glass in our DFT code, once with HSE06 and twice with dielectric-dependent PBE0, 6 runs (119 atoms): 233 to 469 s each on 16 vCPUs (AMD EPYC, Intel Xeon).", "melt and quench of the insulator on the channel with PET-MAD, 10 runs (245 atoms): 1,205 to 2,861 s each on 16 vCPUs (AMD EPYC).", "r²SCAN relaxation of the stack in our DFT code, 10 runs (245 atoms): 169 to 344 s each on 16 vCPUs (AMD EPYC, Intel Xeon)."]}